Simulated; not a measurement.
{"material": "amorphous Zr₃₁Ti₂₈Al₂₆Hf₁₅ oxide", "nominal_atomic_percent": {"Al": 9.06, "Hf": 5.23, "O": 65.16, "Ti": 9.76, "Zr": 10.8}, "how_its_cells_were_made": "The learned potential PET-MAD-S 1.6 cooled 6 melts of about 100 atoms (starting temperature 3300 to 4100 K) at 73 to 90 K/ps, with its pressure corrected to DFT's, to 45% of their starting temperature, and then to 300 K in a few ps. VASP, in r²SCAN+rVV10 without spin, then relaxed each glass's atoms and volume at 0 K. Springs kept the hot anions from pairing. So fast a quench leaves more disorder than a real glass has, and the composition may really crystallise or unmix.", "cell": "Number 5 of 6. One cell's values scatter about the glass's.", "atoms_in_the_cell": {"Al": 10, "Hf": 5, "O": 65, "Ti": 10, "Zr": 10}, "structure": {"method": "A learned potential's quench, last relaxed in r²SCAN+rVV10 by our DFT code.", "cubic_cell_side_angstrom": 10.503, "positions_angstrom": {"Al": [[7.33, 7.89, 9.34], [3.54, 4.47, 1.91], [7.82, 10.43, 7.05], [9.82, 6.89, 0.38], [4.44, 1.52, 2.58], [7.02, 0.61, 1.49], [6.76, 3.1, 3.36], [2.77, 6.5, 3.75], [5.43, 6.8, 7.62], [8.46, 10.46, 9.89]], "Hf": [[5.82, 5.86, 4.49], [0.87, 3.6, 10.45], [1.52, 10.33, 10.5], [5.4, 9.28, 4.57], [10.03, 1.83, 2.32]], "O": [[9.48, 4.01, 9.49], [10.28, 10.1, 9.56], [2.04, 4.75, 3.17], [3.79, 7.98, 4.24], [6.43, 0.67, 10.31], [9.65, 2.29, 5.96], [6.43, 3.53, 5.04], [3.64, 7.08, 7.26], [7.67, 3.61, 7.31], [7.74, 5.79, 5.2], [0.98, 2.09, 3.79], [6.69, 4.49, 9.52], [4.95, 5.0, 7.68], [8.67, 0.97, 0.99], [4.69, 2.42, 8.82], [6.31, 7.02, 1.19], [1.64, 4.26, 6.04], [4.54, 9.44, 0.52], [1.42, 9.03, 7.58], [0.89, 2.31, 8.73], [4.35, 9.66, 6.23], [3.78, 1.32, 0.99], [6.58, 4.75, 2.83], [9.63, 4.77, 7.04], [0.82, 1.65, 0.73], [3.91, 5.27, 4.98], [1.58, 9.79, 1.92], [8.37, 1.16, 8.54], [9.08, 8.05, 3.94], [8.51, 2.83, 3.46], [10.15, 5.13, 4.47], [10.4, 7.54, 9.28], [3.81, 6.26, 2.23], [7.35, 6.63, 7.82], [9.87, 8.34, 1.46], [0.8, 5.8, 0.28], [5.05, 4.48, 0.79], [5.57, 7.64, 9.21], [1.24, 9.33, 4.72], [1.4, 6.06, 7.78], [3.92, 2.83, 6.21], [3.94, 3.12, 3.1], [9.71, 7.48, 6.51], [1.15, 7.07, 2.93], [2.78, 3.82, 0.42], [4.46, 0.33, 3.78], [2.33, 8.32, 10.29], [8.28, 6.45, 10.05], [5.85, 7.24, 5.96], [2.94, 0.43, 9.11], [1.91, 1.36, 6.11], [7.74, 8.99, 0.25], [9.9, 0.08, 3.39], [2.76, 4.04, 8.4], [6.52, 7.58, 3.7], [1.87, 6.69, 5.38], [7.29, 9.34, 5.66], [6.16, 1.94, 2.26], [10.47, 3.79, 1.75], [6.52, 1.06, 6.7], [8.06, 9.2, 8.35], [9.62, 10.28, 6.67], [3.47, 6.08, 9.79], [9.02, 5.98, 1.86], [6.88, 9.89, 2.73]], "Ti": [[0.19, 5.42, 2.77], [8.09, 7.67, 5.41], [4.36, 4.28, 9.54], [0.45, 8.9, 2.96], [1.72, 6.83, 9.46], [3.09, 5.31, 6.85], [8.12, 5.12, 8.49], [0.35, 5.97, 6.24], [4.61, 0.54, 10.16], [10.22, 8.9, 7.94]], "Zr": [[7.05, 5.24, 0.91], [5.8, 2.78, 6.99], [2.73, 2.05, 7.81], [2.77, 8.58, 6.04], [0.29, 0.58, 5.19], [4.37, 7.5, 0.49], [8.61, 3.94, 5.32], [9.56, 2.57, 7.96], [2.5, 3.13, 4.65], [7.84, 8.23, 2.22]]}}, "density": {"method": "The volume that VASP's r²SCAN+rVV10 gave after the learned potential's quench.", "known_error": "It was 4% from the measured density (root mean square) in 45 oxide glasses and dense films.", "g_per_cm3": 5.15}, "thermal_conductivity": {"method": "Calculated by the harmonic theory of Allen and Feldman, in r²SCAN+rVV10 without spin, by our plane-wave PAW DFT code. That relaxed the cell's atoms again at its volume, to 0.003 eV/Å, and found its force constants by perturbation theory, at 500 eV and Γ. They were interpolated to 4×4×4 wavevectors, with the long-ranged forces of the Born charges. A mode's diffusivity sums its couplings to the others by the heat flux, and we gave that sum's delta function a Gaussian's standard deviation of 1.3 meV, which is four spacings of the lower half of the modes. The modes have Bose–Einstein statistics, and the structure is frozen at every temperature. Anharmonicity, the long free paths of sound waves, any electrons' heat and a film's interfaces are left out.", "known_error": "It usually reads low, and it failed its check on films. For about 55 bulk oxide glasses at room temperature, it gave a median 0.8 of the measured value, and 0.65 to 1.1 for eight in ten. About a quarter of those were measured as diffusivities, which we multiplied by our own heat capacities. For 19 oxide and nitride films the median was 0.8 too, but that range was 0.5 to 1.6, and it predicted the changes between one laboratory's films no better than assuming none. In–Zn and In–Ga–Zn oxides read 0.45 to 0.75, and no oxide of Hf or Zr could be checked. Other temperatures are nearly unchecked, and the cold values can be much lower still, as Si₃N₄'s was at 100 K.", "at_300_k_w_per_m_k": 1.02, "along_x_y_and_z_at_300_k_w_per_m_k": [1.04, 0.95, 1.07], "by_temperature_w_per_m_k": {"100 K": 0.432, "150 K": 0.648, "200 K": 0.812, "250 K": 0.931, "300 K": 1.02, "400 K": 1.13, "500 K": 1.19, "600 K": 1.22}}, "dielectric_response": {"method": "Perturbation theory in r²SCAN+rVV10 by our DFT code, on a shifted 2×2×2 mesh, with the ions' part from the harmonic modes at Γ. One soft mode can dominate that part in a cell.", "known_error": "These weren't themselves checked against measurements. In 356 oxide cells both constants were a median 2% above those of a method in VASP, whose static constant erred by about 25% against measured oxides. That one was 1.6 to 1.8 times too high for five of nine films with much La or Zr, and only 0.4 to 0.6 of the four highest measured constants, those of Nb₂O₅, SrTa₂O₆, LaLuO₃ and a bismuth borate.", "electronic_dielectric_constant": 4.44, "static_dielectric_constant": 21.0, "mean_born_charges_e": {"Al": 3.13, "Hf": 5.16, "O": -2.4, "Ti": 4.89, "Zr": 5.03}}, "run_times": ["r²SCAN+rVV10 relaxation, perturbation theory with a field and Allen–Feldman sums in our DFT code (100 atoms): 381 s on 16 vCPUs (AMD EPYC)."]}